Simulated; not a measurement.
{"formula": "Hf2ON2", "space_group": "P1", "property": "effective masses", "method": {"name": "r²SCAN without spin–orbit coupling or phonons, as the bare bands' conductivity masses, averaged over each edge's carriers at 300 K", "program": "The DFT code and BoltzTraP2 26.3.1", "known_error": "In our tests against HSE06 with spin–orbit coupling, r²SCAN's mean masses were 8% off for the electrons of 12 semiconductors and 13% off for the holes of nine, which were mostly too light."}, "notes": ["A carrier's mass is the harmonic mean over directions.", "The distance to the next band is the least at one k-point, among the states within 0.1 eV of the edge.", "Coordinates of k are in the reciprocal axes of the conventional cell.", "The remaining notes are on the crystal's structure and ground state.", "The gap in r²SCAN is typically 20 to 30% too narrow, by our tests."], "values": {"electron_mass_mₑ": 0.67, "electron_masses_by_direction_mₑ": {"at 21° from [10−1]": 0.58, "at 18° from b": 0.69, "at 20° from the normal to the ab plane": 0.74}, "electron_density_of_states_mass_mₑ": 0.66, "effective_density_of_conduction_states_at_300_K_per_cm3": 1.3e+19, "conduction_bottom_at": "Γ", "distance_to_the_next_conduction_band_eV": 0.64, "hole_mass_mₑ": 2.6, "hole_masses_by_direction_mₑ": {"at 15° from [011]": 2.0, "at 18° from [110]": 2.5, "at 16° from [101]": 3.9}, "hole_density_of_states_mass_mₑ": 4.5, "effective_density_of_valence_states_at_300_K_per_cm3": 2.4e+20, "valence_top_at": "near k = (−0.34, 0.4, 0.46)", "distance_to_the_next_valence_band_eV": 0.12}, "structure": {"cell": {"a": 8.7, "b": 8.702, "c": 8.703, "alpha": 109.52, "beta": 109.36, "gamma": 109.45}, "sites": [["Hf", "1a", 0, 0, 0], ["Hf", "1a", 0.0058, 0.5064, 0.5041], ["Hf", "1a", 0.0449, 0.2821, 0.8274], ["Hf", "1a", 0.2334, 0.2582, 0.548], ["Hf", "1a", 0.2487, 0.0335, 0.7781], ["Hf", "1a", 0.2544, 0.5417, 0.3023], ["Hf", "1a", 0.2888, 0.8242, 0.0372], ["Hf", "1a", 0.4664, 0.7825, 0.75], ["Hf", "1a", 0.5027, 0.0713, 0.5673], ["Hf", "1a", 0.5104, 0.5772, 0.0725], ["Hf", "1a", 0.548, 0.2901, 0.3308], ["Hf", "1a", 0.7249, 0.7592, 0.5415], ["Hf", "1a", 0.7411, 0.0271, 0.2806], ["Hf", "1a", 0.7587, 0.5492, 0.7838], ["Hf", "1a", 0.8023, 0.3247, 0.0518], ["Hf", "1a", 0.9779, 0.7901, 0.2601], ["O", "1a", 0.2495, 0.574, 0.0541], ["O", "1a", 0.2942, 0.0889, 0.0642], ["O", "1a", 0.4768, 0.4861, 0.2705], ["O", "1a", 0.5314, 0.0781, 0.835], ["O", "1a", 0.7075, 0.519, 0.0121], ["O", "1a", 0.7924, 0.2987, 0.7786], ["O", "1a", 0.9785, 0.274, 0.5646], ["O", "1a", 0.9993, 0.0576, 0.2611], ["N", "1a", 0.0199, 0.2672, 0.063], ["N", "1a", 0.0278, 0.5835, 0.2998], ["N", "1a", 0.0315, 0.7666, 0.0316], ["N", "1a", 0.2119, 0.771, 0.7583], ["N", "1a", 0.2237, 0.9921, 0.5167], ["N", "1a", 0.2646, 0.5023, 0.5278], ["N", "1a", 0.3023, 0.3138, 0.8255], ["N", "1a", 0.4875, 0.3141, 0.5552], ["N", "1a", 0.4949, 0.8102, 0.516], ["N", "1a", 0.5171, 0.0283, 0.322], ["N", "1a", 0.5284, 0.7952, 0.0162], ["N", "1a", 0.7245, 0.7801, 0.8078], ["N", "1a", 0.7455, 0.2608, 0.241], ["N", "1a", 0.769, 0.8071, 0.3315], ["N", "1a", 0.7986, 0.5495, 0.5601], ["N", "1a", 0.9865, 0.0056, 0.7465]], "relaxed_in": "r²SCAN", "starting_structure": "a calculated one from the Materials Project"}, "ground_state": {"method": "r²SCAN", "program": "dft", "energy_above_hull_meV_per_atom": 0, "magnetic_order": "none"}, "run_times": {"this_property": ["r²SCAN single point with band energies, 6 runs (40 atoms, 3×3×3 k-mesh): from 25 s (bands at 1 k-point) to 4.5 min (bands at 320 k-points) on 16 vCPUs (AMD EPYC), summing to 16 min.", "BoltzTraP2, band interpolation and Boltzmann transport (40 atoms, 6 bands, 583 irreducible k-points): 6 s on 4 vCPUs (AMD EPYC).", "Together these used 4.4 vCPU-hours."]}}